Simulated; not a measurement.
{"material": "HfO2 with Tm on 12.5% of the cation sites and compensating vacancies on 3.12% of the O sites, stress-free", "series": ["HfO2 with 4 X on cation sites and 2 anion vacancies, in a cell of 32 formula units, stress-free: the element X changes", "Fluorite oxides with 4 Tm on cation sites and 2 anion vacancies, in a cell of 32 formula units, stress-free: the host changes", "HfO2 with 2n Tm on cation sites and n anion vacancies, in a cell of 32 formula units, stress-free: the number n changes"], "method": "Plane-wave PAW DFT in our DFT code, with static nuclei, in a neutral periodic cell of 32 formula units, Hf28Tm4O62. Structures were searched with the learned potential PET-MAD, which also proposed the steps, and relaxed on r²SCAN+rVV10's forces at the k-point (¼, ¼, ¼). Values in r²SCAN, PBEsol and LDA are each relaxed again in that functional, on its own lattice, and HSE06's are single points on the r²SCAN+rVV10 structures. Energies, gaps and charges are taken on four k-points that include Γ, after a search for lower electronic states, which also tries spin in the main method, and in the others if the gap is narrow. A gap is between the last filled and the first empty level there, a defect's included. The smooth cutoff is centred at 570 eV, or 510 eV in HSE06. The cell's edges are free and its angles held, but for the monoclinic phase's own. The polar phase's long axis is a, its polar and spacer layers alternate along b, and its polar axis is c. Space groups are those of the pure oxides. Each phase was tested for a plateau by relaxing its atoms further, towards 0.001 eV/Å, and then its cell if they moved, and any fall of over 0.5 meV per formula unit was kept. The cations are in one fixed quasi-random arrangement. The 4f shell of Tm is held in the core. Coordinations are Hoppe's effective ones, with their weighted bond lengths. PET-MAD tried each compensating vacancy or guest anion on each site in turn, separately in each stress-free phase. With several such vacancies that reaches only a few of their arrangements, so a phase's lowest one may lie several to tens of meV per formula unit under the one that is given. The search for the tetragonal phase leans against forms in which Hf and Zr lose their eighth bond, and of two searches for a sevenfold phase, one that keeps it whole is preferred to one that half collapses. Two cells' levels are lined up by the mean electrostatic potential at their O atoms. There is no vibrational, surface or interface energy.", "known_errors": ["The checks against measurements give mean differences, for r²SCAN+rVV10 unless another method is named. Our marks were set beforehand. A value's is in brackets, and changes between compositions or stresses have to be within 50% of their size, with 80% going the right way.", "The polar phase's lattice constants, against measured ones of HfO2 with Ce, Y or Zr and of ZrO2: 0.6% off on 16 values (mark 1%). This met our marks.", "The HSE06 gap, against a film of Hf0.5Zr0.5O2: 6% too high on 1 value (mark 10%). This met our marks.", "The tetragonal phase's energy over the monoclinic's at 0 K, against the heats of that change in hot HfO2 and ZrO2: 28% too high on 2 values (mark 30%); the change is 98% off. This missed our marks.", "Whether the dopants with which one lab found a high remanent polarisation (Y, La, Sr, Ba, Nd, Sm and Er) favour polar over monoclinic HfO2, at 6.25%, more than those with a low one (Al, Ga, In, Mg, Co and Ni): 42 of 42 pairs go the right way. This met our marks. The order within either group wasn't tested.", "Which way HfO2's phases move with more Y, Sr, Ba, Mg or Ce, against experiment: 5 of 6 go the right way. This met our marks. The wrong one is Mg's.", "Other dopants weren't checked, nor the effects of vacancies or strain.", "VASP's r²SCAN+rVV10 differs by 6% on 23 energies (of 36 meV per formula unit on average).", "In undoped crystals, on 33 energies (of 47 meV per formula unit on average), the differences from the RPA are 6% for r²SCAN+rVV10, 33% for r²SCAN, 13% for PBEsol, 35% for LDA and 50% for HSE06.", "A doped cell's stress-free phases are searched twice, the second time harder. So a lower form may remain.", "Another quasi-random arrangement of the dopants changed 84 energies between phases by 24% on average, and 28 meV per formula unit at most."], "doubts": ["Some of these results are doubtful; see the notes after them."], "energy_over_the_polar_phase_meV_per_formula_unit": {"monoclinic (P2₁/c)": {"r²SCAN+rVV10": -21.4, "r²SCAN": -37.3, "PBEsol": -35.6, "LDA": -23.4, "HSE06": -45.2, "methods_agree_on_the_sign": "yes"}, "antipolar orthorhombic (Pbca)": {"r²SCAN+rVV10": -5.3, "r²SCAN": -3.6, "PBEsol": -3.3, "LDA": -3.2, "HSE06": -1.8, "methods_agree_on_the_sign": "too close to tell"}, "tetragonal (P4₂/nmc)": {"r²SCAN+rVV10": -11.2, "r²SCAN": -5.9, "PBEsol": -10.1, "LDA": -22.1, "HSE06": -8.8, "methods_agree_on_the_sign": "yes"}}, "lowest_of_these": {"r²SCAN+rVV10": "monoclinic", "r²SCAN": "monoclinic", "PBEsol": "monoclinic", "LDA": "monoclinic or tetragonal (within 2 meV)", "HSE06": "monoclinic"}, "r²SCAN+rVV10_over_the_polar_phase_in_two_other_quasi_random_arrangements_searched_once_meV_per_formula_unit": [{"monoclinic": -30.8, "antipolar": -28.6, "tetragonal": -19.3}, {"monoclinic": -25.3, "antipolar": -10.4, "tetragonal": -19.4}], "changes": {"from": "HfO2, stress-free", "the monoclinic (P2₁/c) phase's energy over the polar phase's, in meV per formula unit": {"r²SCAN+rVV10": 22.8, "r²SCAN": 24.4, "PBEsol": 25.2, "LDA": 26.2, "HSE06": 24.1, "methods_agree_on_the_sign": "yes"}, "the antipolar orthorhombic (Pbca) phase's energy over the polar phase's, in meV per formula unit": {"r²SCAN+rVV10": 14.5, "r²SCAN": 12.4, "PBEsol": 13.4, "LDA": 15.4, "HSE06": 11.6, "methods_agree_on_the_sign": "yes"}, "the tetragonal (P4₂/nmc) phase's energy over the polar phase's, in meV per formula unit": {"r²SCAN+rVV10": -92.5, "r²SCAN": -88.6, "PBEsol": -85.4, "LDA": -90.4, "HSE06": -86.0, "methods_agree_on_the_sign": "yes"}, "the polar phase's gap, in eV": {"r²SCAN+rVV10": -0.7, "r²SCAN": -0.65, "PBEsol": -0.56, "LDA": -0.54, "HSE06": -0.71, "methods_agree_on_the_sign": "yes"}, "the polar phase's last filled and first empty levels, in eV": {"HSE06": [0.03, -0.69]}}, "phases": {"polar orthorhombic (Pca2₁)": {"search": "PET-MAD relaxed 171 starts, of which 168 kept this phase, and r²SCAN+rVV10 refined 18.", "r²SCAN+rVV10": {"a_b_c_A": [5.237, 5.051, 5.101], "volume_per_cation_site_A3": 33.73, "by_element": {"Tm": {"coordination": 6.8, "bond_A": 2.268, "bader_charge_e": 2.21}, "Hf": {"coordination": 6.5, "bond_A": 2.124, "bader_charge_e": 2.72}, "O": {"coordination": 3.4, "bond_A": 2.136, "bader_charge_e": -1.37}}, "mean_anion_shifts_from_fluorite_A": {"tetragonal_along_a": 0.309, "polar_along_c": 0.242, "antipolar_along_c": 0.239}, "rms_shift_from_the_pure_phase_A": 0.18}, "r²SCAN": {"a_b_c_A": [5.254, 5.063, 5.115]}, "PBEsol": {"a_b_c_A": [5.234, 5.05, 5.098]}, "LDA": {"a_b_c_A": [5.182, 5.01, 5.054]}, "gap_eV": {"r²SCAN+rVV10": 4.28, "r²SCAN": 4.33, "PBEsol": 3.82, "LDA": 3.83, "HSE06": 5.43}, "lowest_sites_found": [{"what": "anion vacancy", "bonded_sites": ["Hf", "Hf", "Tm"], "nearest_dopant_A": 2.0, "nearest_vacancy_A": 5.8}, {"what": "anion vacancy", "bonded_sites": ["Hf", "Hf", "Hf"], "nearest_dopant_A": 3.4, "nearest_vacancy_A": 5.8}]}, "monoclinic (P2₁/c)": {"search": "PET-MAD relaxed 171 starts, of which 171 kept this phase, and r²SCAN+rVV10 refined 18.", "r²SCAN+rVV10": {"a_b_c_A": [5.293, 5.136, 5.191], "angles_deg": [90.0, 90.0, 99.0], "volume_per_cation_site_A3": 34.84, "by_element": {"Tm": {"coordination": 6.6, "bond_A": 2.253, "bader_charge_e": 2.21}, "Hf": {"coordination": 6.5, "bond_A": 2.119, "bader_charge_e": 2.71}, "O": {"coordination": 3.4, "bond_A": 2.131, "bader_charge_e": -1.37}}}, "r²SCAN": {"a_b_c_A": [5.318, 5.157, 5.197], "angles_deg": [90.0, 90.0, 99.2]}, "PBEsol": {"a_b_c_A": [5.298, 5.142, 5.188], "angles_deg": [90.0, 90.0, 99.4]}, "LDA": {"a_b_c_A": [5.246, 5.095, 5.148], "angles_deg": [90.0, 90.0, 99.4]}, "gap_eV": {"r²SCAN+rVV10": 4.13, "r²SCAN": 4.18, "PBEsol": 3.65, "LDA": 3.6, "HSE06": 5.25}, "last_filled_and_first_empty_levels'_shifts_from_the_polar_phase_eV": {"HSE06": [-0.02, -0.19]}, "lowest_sites_found": [{"what": "anion vacancy", "bonded_sites": ["Hf", "Hf", "Tm"], "nearest_dopant_A": 2.1, "nearest_vacancy_A": 5.5}, {"what": "anion vacancy", "bonded_sites": ["Hf", "Hf", "Hf"], "nearest_dopant_A": 3.6, "nearest_vacancy_A": 5.5}]}, "antipolar orthorhombic (Pbca)": {"search": "PET-MAD relaxed 171 starts, of which 171 kept this phase, and r²SCAN+rVV10 refined 18.", "r²SCAN+rVV10": {"a_b_c_A": [5.237, 5.034, 5.102], "volume_per_cation_site_A3": 33.63, "by_element": {"Tm": {"coordination": 6.7, "bond_A": 2.264, "bader_charge_e": 2.21}, "Hf": {"coordination": 6.6, "bond_A": 2.125, "bader_charge_e": 2.72}, "O": {"coordination": 3.4, "bond_A": 2.136, "bader_charge_e": -1.37}}}, "r²SCAN": {"a_b_c_A": [5.249, 5.049, 5.117]}, "PBEsol": {"a_b_c_A": [5.234, 5.033, 5.1]}, "LDA": {"a_b_c_A": [5.189, 4.991, 5.055]}, "gap_eV": {"r²SCAN+rVV10": 4.34, "r²SCAN": 4.41, "PBEsol": 3.86, "LDA": 3.84, "HSE06": 5.46}, "last_filled_and_first_empty_levels'_shifts_from_the_polar_phase_eV": {"HSE06": [-0.08, -0.05]}, "lowest_sites_found": [{"what": "anion vacancy", "bonded_sites": ["Hf", "Hf", "Tm"], "nearest_dopant_A": 2.0, "nearest_vacancy_A": 5.2}, {"what": "anion vacancy", "bonded_sites": ["Hf", "Hf", "Hf"], "nearest_dopant_A": 3.5, "nearest_vacancy_A": 5.2}]}, "tetragonal (P4₂/nmc)": {"search": "PET-MAD relaxed 171 starts, of which 171 kept this phase, and r²SCAN+rVV10 refined 18.", "r²SCAN+rVV10": {"a_b_c_A": [5.104, 5.096, 5.115], "volume_per_cation_site_A3": 33.26, "by_element": {"Tm": {"coordination": 7.6, "bond_A": 2.301, "bader_charge_e": 2.23}, "Hf": {"coordination": 6.7, "bond_A": 2.137, "bader_charge_e": 2.73}, "O": {"coordination": 3.5, "bond_A": 2.154, "bader_charge_e": -1.38}}, "rms_shift_from_the_pure_phase_A": 0.31, "share_of_Hf_and_Zr_with_eight_bonds_of_those_that_vacancies_allow": 0.48}, "r²SCAN": {"a_b_c_A": [5.126, 5.118, 5.12]}, "PBEsol": {"a_b_c_A": [5.101, 5.092, 5.111]}, "LDA": {"a_b_c_A": [5.053, 5.043, 5.062]}, "gap_eV": {"r²SCAN+rVV10": 4.8, "r²SCAN": 4.76, "PBEsol": 4.25, "LDA": 4.29, "HSE06": 5.97}, "last_filled_and_first_empty_levels'_shifts_from_the_polar_phase_eV": {"HSE06": [-0.11, 0.44]}, "lowest_sites_found": [{"what": "anion vacancy", "bonded_sites": ["Hf", "Hf", "Hf", "Hf"], "nearest_dopant_A": 4.0, "nearest_vacancy_A": 5.7}, {"what": "anion vacancy", "bonded_sites": ["Hf", "Hf", "Hf", "Hf"], "nearest_dopant_A": 4.0, "nearest_vacancy_A": 5.7}]}, "non-polar orthorhombic (Pbcn)": {"search": "PET-MAD relaxed 315 starts, of which 189 kept this phase, and r²SCAN+rVV10 refined 18.", "not_found": "In r²SCAN+rVV10 it relaxed to a structure nearer to the tetragonal phase. It ended 0.27 Å rms from the pure tetragonal phase, with 1 atom over 0.7 Å from its sites, and 21% of the way to the polar phase. That end lies at +25.3 meV per formula unit from the polar phase."}}, "r²SCAN+rVV10_structure_of_the_polar_phase": {"cell_A": [[10.474, 0.0, 0.0], [0.0, 10.102, 0.0], [0.0, 0.0, 10.201]], "fractional_positions": {"Tm": "0.0152 0.0043 0.9993; 0.2370 0.5189 0.2707; 0.5030 0.5133 0.4989; 0.4853 0.7433 0.7505", "Hf": "0.0169 0.0097 0.4940; 0.9851 0.2428 0.2451; 0.9816 0.2419 0.7510; 0.0206 0.5067 0.0036; 0.0080 0.5053 0.5056; 0.9829 0.7416 0.2483; 0.9798 0.7387 0.7506; 0.2353 0.0107 0.2492; 0.2359 0.0076 0.7405; 0.2595 0.2297 0.9820; 0.2651 0.2437 0.4994; 0.2318 0.5083 0.7511; 0.2652 0.7399 0.0004; 0.2410 0.7460 0.5161; 0.5185 0.0070 0.0010; 0.5232 0.0215 0.5186; 0.5035 0.2354 0.2559; 0.4880 0.2480 0.7572; 0.5172 0.5069 0.9925; 0.4907 0.7371 0.2317; 0.7388 0.0042 0.2500; 0.7388 0.0078 0.7530; 0.7678 0.2422 0.0009; 0.7707 0.2446 0.4972; 0.7308 0.5078 0.2488; 0.7323 0.5100 0.7464; 0.7689 0.7356 0.9940; 0.7617 0.7396 0.4965", "O": "0.1417 0.1486 0.1226; 0.1203 0.1509 0.3717; 0.1347 0.1413 0.6185; 0.1237 0.1450 0.8625; 0.0814 0.4027 0.1779; 0.1765 0.4150 0.4548; 0.0627 0.4094 0.6878; 0.1861 0.4058 0.9333; 0.1300 0.6528 0.1271; 0.1042 0.6462 0.3843; 0.1216 0.6405 0.6323; 0.1157 0.6394 0.8776; 0.0711 0.9097 0.1888; 0.1851 0.9135 0.4213; 0.0790 0.8962 0.6611; 0.1885 0.8967 0.9053; 0.3853 0.1385 0.1270; 0.3776 0.0946 0.3801; 0.3886 0.1255 0.6264; 0.3684 0.0963 0.8730; 0.3942 0.3583 0.3714; 0.3200 0.3463 0.6736; 0.4270 0.3381 0.9313; 0.3874 0.5999 0.1268; 0.3673 0.6727 0.3812; 0.3598 0.6119 0.6273; 0.3640 0.6015 0.8803; 0.3238 0.8508 0.1744; 0.3408 0.8729 0.6336; 0.4348 0.8385 0.9432; 0.6410 0.1391 0.1277; 0.6231 0.1416 0.3805; 0.6375 0.1508 0.6256; 0.6158 0.1435 0.8778; 0.5631 0.4022 0.1667; 0.6719 0.3961 0.4141; 0.5667 0.4108 0.6843; 0.6814 0.4036 0.9235; 0.6333 0.6399 0.1188; 0.6154 0.6471 0.3636; 0.6351 0.6439 0.6191; 0.6248 0.6393 0.8749; 0.5665 0.9138 0.1808; 0.6590 0.8996 0.4263; 0.5752 0.9229 0.6820; 0.6828 0.9086 0.9304; 0.8820 0.1091 0.1303; 0.8675 0.1041 0.3764; 0.8877 0.1039 0.6247; 0.8630 0.1129 0.8730; 0.8205 0.3450 0.1765; 0.9318 0.3407 0.4234; 0.8191 0.3435 0.6712; 0.9364 0.3378 0.9322; 0.8834 0.6042 0.1242; 0.8603 0.6029 0.3749; 0.8782 0.6075 0.6247; 0.8693 0.5968 0.8732; 0.8171 0.8395 0.1735; 0.9240 0.8454 0.4237; 0.8191 0.8427 0.6744; 0.9267 0.8325 0.9193"}}, "notes_on_the_results": {"doubts": ["The cell that is listed as tetragonal is so only on average. It has distorted with the cell's own period, and only 48% of the Hf and Zr that could have eight bonds keep them. An undistorted tetragonal phase would lie higher."]}, "run_times": ["one phase's search with PET-MAD, and its r²SCAN+rVV10 relaxations in our DFT code, 20 runs (94 atoms): 933 to 8,028 s each on 8 vCPUs (AMD EPYC 9755, Intel Xeon, Intel Xeon Platinum 8488C).", "tighter r²SCAN+rVV10 relaxations of the phases in our DFT code, 12 runs (94 atoms): 60 to 355 s each on 8 vCPUs (AMD EPYC 9755, Intel Xeon Platinum 8488C).", "r²SCAN+rVV10 single points in our DFT code, with a search for lower electronic states and Bader charges (94 atoms): 2,226 s on 8 vCPUs (AMD EPYC 9755).", "the phases, bands and saddle relaxed again in r²SCAN, in our DFT code, with steps from PET-MAD (94 atoms): 2,636 s on 8 vCPUs (AMD EPYC 9755).", "tighter r²SCAN relaxations of the phases in our DFT code (94 atoms): 272 s on 8 vCPUs (AMD EPYC 9755).", "r²SCAN single points in our DFT code, with a search for lower electronic states (94 atoms): 833 s on 8 vCPUs (AMD EPYC 9755).", "the phases, bands and saddle relaxed again in PBEsol, in our DFT code, with steps from PET-MAD (94 atoms): 2,091 s on 8 vCPUs (AMD EPYC 9755).", "tighter PBEsol relaxations of the phases in our DFT code (94 atoms): 261 s on 8 vCPUs (AMD EPYC 9755).", "PBEsol single points in our DFT code, with a search for lower electronic states (94 atoms): 565 s on 8 vCPUs (AMD EPYC 9755).", "the phases, bands and saddle relaxed again in LDA, in our DFT code, with steps from PET-MAD (94 atoms): 2,394 s on 8 vCPUs (AMD EPYC 9755).", "tighter LDA relaxations of the phases in our DFT code (94 atoms): 235 s on 8 vCPUs (AMD EPYC 9755).", "LDA single points in our DFT code, with a search for lower electronic states (94 atoms): 491 s on 8 vCPUs (AMD EPYC 9755).", "HSE06 single points in our DFT code, with a search for lower electronic states, 2 runs (94 atoms): 18 to 81 s each on one H100.", "r²SCAN+rVV10 single points in our DFT code, with a search for lower electronic states, 2 runs (94 atoms): 308 to 320 s each on 8 vCPUs (AMD EPYC 9755)."]}